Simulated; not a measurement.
{"formula": "BaLaZnRuO6", "space_group": "I-4", "property": "Mössbauer parameters", "of": {"nucleus": "99Ru"}, "method": {"name": "r²SCAN", "program": "dft", "known_error": "In our tests its isomer shifts missed 11 measured ones by 0.06 mm/s on average, of a range of 1.9."}, "notes": ["The parameters are for atoms at rest. Velocities are for the γ ray of 89.4 keV. The coupling is eQVzz, for the excited level's tabulated quadrupole moment Q of +231 mb (Stone, IAEA, INDC(NDS)-0833, 2021).", "The hyperfine field rests on the calculated magnetic order, leaves out its orbital and dipolar parts, which can be as large, and isn't given as a value. In our tests on two oxides, with parallel spins, it was 0.9 and 2.9 times the measured one.", "The isomer shift is against Ru metal, from the density at the nucleus by a straight line that is fitted to the measured shifts of 11 sites. Four of those are complex ions, which we calculated in salts of our own choice. We haven't compared this nucleus's calculated couplings with measured ones.", "The gradients are those of the magnetic state, whose order, uneven filling of the orbitals or slight distortion can give a site a gradient or an asymmetry that the structure's symmetry forbids.", "The gradient at Ru depends on how its open d shell is filled, which spin–orbit coupling, left out here, can change. In our tests on four salts of Fe with nearly degenerate d orbitals, the splittings were mostly 1.6 to 3 times too large.", "The remaining notes are on the crystal's structure and ground state.", "r²SCAN can choose the wrong magnetic order, or give one to a crystal that really has none."], "caution": "The crystal's structure or ground state is in some doubt; see the notes after the results.", "values": {"sites": {"Ru": {"isomer_shift_mm_per_s": 0.02, "quadrupole_coupling_mm_per_s": -0.04, "Vzz_1e21_V_per_m2": -0.55, "asymmetry": 0.13, "Vzz_axis": "along c (towards a neighbouring O)", "contact_hyperfine_field_T": null}}}, "structure": {"cell": {"a": 5.602, "c": 8.131}, "sites": [["Ba", "2a", 0, 0, 0], ["La", "2b", 0, 0, 0.5], ["Zn", "2c", 0, 0.5, 0.25], ["Ru", "2d", 0, 0.5, 0.75], ["O", "4f", 0, 0.5, 0.5089], ["O", "8g", 0.1961, 0.2112, 0.7329]], "relaxed_in": "r²SCAN", "starting_structure": "a calculated one from the Materials Project"}, "ground_state": {"method": "r²SCAN", "program": "dft", "energy_above_hull_meV_per_atom": 21, "magnetic_order": "antiferromagnetic"}, "notes_on_the_results": {"notes": ["At Ru the calculation gives a contact hyperfine field of size 48.5 T.", "By Löwdin's projections, Ru's d orbitals hold 5.99 electrons, and dxy + dx²−y² − (dxz + dyz)/2 − dz² is 0.00, with z along the axis of Vzz. These counts move charge from anions to cations, so they compare only between sites with like neighbours, and to about 0.03 electron. A positive imbalance makes Vzz more positive, but uneven p orbitals, which aren't counted, often outweigh it.", "The remaining notes are on the crystal's structure and ground state.", "Without a U, the gap in r²SCAN of a compound with moments on an open d shell can be several times too narrow.", "The ground state leaves out spin–orbit coupling, which is strong on Ru, and can change or remove the moments, and with them the order and any gap."]}, "run_times": {"this_property": ["r²SCAN single point with electric field gradients (20 atoms, 216 k-points, spin-polarised): 58 s on 16 vCPUs (AMD EPYC).", "r²SCAN single point (20 atoms, 216 k-points, spin-polarised): 74 s on 16 vCPUs (AMD EPYC).", "Together these used 35 vCPU-minutes."]}}